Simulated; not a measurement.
{"formula": "La6P2NSe3", "space_group": "C2/m", "property": "orbital make-up of the electronic states", "method": {"name": "r²SCAN+rVV10, with Löwdin's projections of the states", "program": "our DFT code", "known_error": "In our tests on 61 crystals, our DFT code and VASP agreed within 0.05 eV on a centre and 1 point on a share nine times in ten, but another choice of orbitals often changes a share by 10 to 60% of itself, and typically moves a centre by 0.1 eV, or by 0.3 for an early metal's d and 0.7 for a metal's p."}, "notes": ["Our DFT code projects the states on free atoms' orbitals, made orthogonal by Löwdin's method, and our own script averages over energy, so counts and shares are approximate.", "A shell's centre is the mean energy of the middle 80% of its filled states, over all its element's atoms, and its marks are the means around their 10% and 90% points. Its count includes its share of the bonds, so a formally empty shell has one too.", "What a shell has below the lowest energy that is counted, as in the 2s bands of N, O and F, is left out, so its count can be short.", "Energies are from the Fermi level, and states are counted down to −12 eV. A shell may have gaps between its marks, so its centre is a mean and needn't be a level. Weight in a distant band can pull a mark far out, and the centre too.", "Densities of states are of both spins, and are converged to about 5%, except beside narrow peaks and in dips. Those at the Fermi level are averaged over about 0.1 eV, so beside a steep edge they take in its tail.", "The rest of the states lies in shells that aren't named, such as most elements' outer s, or in no orbital, as between the atoms. Most metals' empty p shells aren't projected on, so their neighbours' counts and shares take in part of that weight.", "The d shell of La is wide enough to take in part of the neighbours' states, so its weight in the filled states and at the Fermi level can be too high.", "The f shell of La is empty in the free atom, so its count is mixed in from other states, and its weight in the filled states and at the Fermi level depends much on the projection.", "These states are calculated without spin–orbit coupling, which would split Se 4p."], "structure": {"cell": {"a": 7.209, "b": 12.465, "c": 7.397, "beta": 108.99}, "sites": [["La", "4i", 0.2381, 0, 0.7756], ["La", "8j", 0.2299, 0.1563, 0.2214], ["P", "4g", 0, 0.334, 0], ["N", "2a", 0, 0, 0], ["Se", "2d", 0, 0.5, 0.5], ["Se", "4h", 0, 0.1731, 0.5]], "relaxed_in": "r²SCAN+rVV10", "starting_structure": "a calculated one from the Alexandria database"}, "values": {"filled_shells": {"La 5d": {"electrons_per_atom": 1.8, "centre_eV": -2.87, "lower_mark_eV": -5.8, "upper_mark_eV": -0.3}, "La 4f": {"electrons_per_atom": 0.2, "centre_eV": -2.43, "lower_mark_eV": -4.4, "upper_mark_eV": -0.2}, "P 3p": {"electrons_per_atom": 3.7, "centre_eV": -2.63, "lower_mark_eV": -3.7, "upper_mark_eV": -2.2}, "N 2p": {"electrons_per_atom": 4.0, "centre_eV": -2.67, "lower_mark_eV": -3.3, "upper_mark_eV": -2.4}, "Se 4p": {"electrons_per_atom": 4.5, "centre_eV": -3.98, "lower_mark_eV": -4.7, "upper_mark_eV": -2.7}}, "states_at_the_fermi_level_per_eV_per_atom": 0.4, "mean_states_per_eV_per_atom_in_ranges_from_the_fermi_level": {"−1.5 to 0 eV": 0.17, "−0.3 to 0 eV": 0.37, "0 to 0.3 eV": 0.41, "0 to 1.5 eV": 0.64}, "shares_at_the_fermi_level_percent": {"La 5d": 77, "La 4f": 12, "Se 4p": 4, "P 3p": 3, "N 2p": 1, "the rest": 4}, "states_at_the_fermi_level_per_eV_per_atom_of_its_element": {"La 5d": 0.62, "La 4f": 0.093, "P 3p": 0.067, "N 2p": 0.047, "Se 4p": 0.067}}, "ground_state": {"method": "r²SCAN+rVV10", "program": "our DFT code", "energy_above_hull_meV_per_atom": 46, "magnetic_order": "none"}, "notes_on_the_results": {"notes": ["Within 1.5 eV of the Fermi level the density of states, per eV and atom and averaged over about 0.1 eV, is highest (1.09) at the upper end of that range. Unaveraged, it is under 0.002, as in a gap or a very light band, from about −1.98 to −1.23 eV."]}, "run_times": {"this_property": ["Our DFT code, r²SCAN+rVV10 single point with density of states (12 atoms, 180 k-points, 1,210-point k-mesh for the density of states): 65 s on 16 vCPUs (AMD EPYC)."]}}